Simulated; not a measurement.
{"formula": "Ag2F3", "space_group": "C2/c", "property": "electric field gradients and quadrupole couplings", "method": {"name": "r²SCAN", "program": "dft", "known_error": "In our tests on 74 crystals, none a known magnet or with a U, 83 quadrupole couplings lay typically 10% from the measured ones, but small ones can be far off, and in four salts with nearly degenerate d orbitals Fe's Mössbauer splittings were mostly 1.6 to 3 times too large."}, "notes": ["The gradients are for atoms at rest. Vzz is the tensor's principal value of largest size. A site's number counts its element's sites in the structure's order.", "The gradients are those of the magnetic state, whose order, uneven filling of the orbitals or slight distortion can give a site a gradient or an asymmetry that the structure's symmetry forbids. Where it makes a site's atoms differ, the largest is given.", "The remaining notes are on the crystal's structure and ground state.", "r²SCAN can choose the wrong magnetic order, or give one to a crystal that really has none."], "caution": "The crystal's structure or ground state is in some doubt; see the notes after the results.", "values": {"sites": {"Ag1": {"Vzz_1e21_V_per_m2": -12.7, "asymmetry": 0.32, "Vzz_axis": "at 89° to its shortest bond (to F)"}, "Ag2": {"Vzz_1e21_V_per_m2": 7.13, "asymmetry": 0.74, "Vzz_axis": "at 85° to its shortest bond (to F)"}, "F1": {"Vzz_1e21_V_per_m2": 12.4, "asymmetry": 0.43}, "F2": {"Vzz_1e21_V_per_m2": 10.0, "asymmetry": 0.39}}}, "structure": {"cell": {"a": 9.516, "b": 6.348, "c": 5.75, "beta": 122.71}, "sites": [["Ag", "4c", 0.25, 0.25, 0], ["Ag", "4e", 0, 0.2432, 0.25], ["F", "4e", 0, 0.864, 0.25], ["F", "8f", 0.2056, 0.4061, 0.6472]], "relaxed_in": "r²SCAN", "starting_structure": "a calculated one from the Open Quantum Materials Database"}, "ground_state": {"method": "r²SCAN", "program": "dft", "energy_above_hull_meV_per_atom": 18, "magnetic_order": "antiferromagnetic", "kind_of_order_is_decided_in_this_method": false}, "notes_on_the_results": {"notes": ["By Löwdin's projections, Ag1's d orbitals hold 9.39 electrons, and dxy + dx²−y² − (dxz + dyz)/2 − dz² is −0.47, with z along the axis of Vzz; Ag2's d orbitals hold 9.93 electrons, and dxy + dx²−y² − (dxz + dyz)/2 − dz² is −0.02, with z along the axis of Vzz. These counts move charge from anions to cations, so they compare only between sites with like neighbours, and to about 0.03 electron. A positive imbalance makes Vzz more positive, but uneven p orbitals, which aren't counted, often outweigh it.", "The remaining notes are on the crystal's structure and ground state.", "The crystal's relaxation began in space group R-3c with 10 atoms in the primitive cell, and didn't keep that symmetry.", "The magnetic order is undecided, since the states that were compared may fill their orbitals differently.", "Against the structure on which the magnetic orders were first compared, the lowest one's relaxation strains the crystal by up to 4.6% and shifts atoms by up to 0.24 Å.", "Without a U, the gap in r²SCAN of a compound with moments on an open d shell can be several times too narrow."]}, "run_times": {"this_property": ["r²SCAN single point with electric field gradients (20 atoms, 320 k-points, spin-polarised): 62 s on 16 vCPUs (AMD EPYC).", "r²SCAN single point (20 atoms, 320 k-points, spin-polarised): 1.8 min on 16 vCPUs (AMD EPYC).", "Together these used 45 vCPU-minutes."]}}